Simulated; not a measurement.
{"material": "amorphous In₈₅Si₁₅ oxide", "family": "amorphous oxide semiconductors", "design": {"base": "In", "second": "Si", "second_percent": 15, "third": null, "third_percent": 0, "fourth": null, "fourth_percent": 0}, "nominal_atomic_percent": {"In": 33.01, "O": 61.17, "Si": 5.83}, "method": "One cell of this glass, which learned potentials quenched from the melt and DFT then relaxed. One cell's values scatter about the glass's. Springs kept the hot anions from pairing. So fast a quench leaves more disorder than a real glass has, and the composition may really crystallise or unmix. VASP then calculated the cells in r²SCAN+rVV10 at one k-point, without spin. A cell counts as relaxed if no force is over 0.15 eV/Å. A learned potential proposes how the ions follow a strain or a field, and directions in which it slides are pinned. That can leave one cell's modulus a fifth too high. The moduli are Voigt's averages, an upper bound. Neighbours are counted within 1.32 times the cation's usual distance to its three nearest anions, and their means are over the cations. The mean bond length averages each kind of bond's median. The formation energy is from the elements' crystals and molecules, whose runs had their own cutoff and k-meshes, with no correction. The electrons' responses are plain r²SCAN's. ε∞ is from our DFT code, by perturbation theory on a 3×3×3 mesh, with the cells as VASP had relaxed them. The ions' part of κ is VASP's, with Born charges from a finite field at one k-point. The spectrum is VASP's, of independent electrons on a 3×3×3 mesh, with the empty bands raised by HSE06's shift. Tauc's line is fitted where α is 30,000 to 200,000 per cm, and no gap is given where it ends well below the cells' lowest transitions. The index is at 633 nm, from our DFT code's ε∞, with that spectrum's dispersion.", "check_against_measurements": {"summary": "Against measurements on dense films and bulk glasses of oxides and oxynitrides, this method's mean error, and its root-mean-square error in a change, were: density 1% low and 5% (45 cases); Young's modulus 18% low and 21% (29 cases); index 1% high and 3% (34 cases); dielectric constant κ 3% low and 37% (76 cases); Tauc gap 13% low and 23% (31 cases, and 1 with no value). Over amorphous materials of all sorts, they were 1% high and 2% for 50 bond lengths, and 1% high and 13% for 53 coordination numbers. No formation energy or thermal conductivity was compared. Those cases had ε∞ from VASP's finite field at one k-point, so the index and κ with our DFT code's ε∞ haven't been compared with measurements.", "properties": {"density": {"bar": "met", "least_change_taken_as_resolved": "12%"}, "Young's modulus": {"bar": "missed, with an error in a change of 21% (23% among films), against a bar of 11% and 64% for predicting no change", "least_change_taken_as_resolved": "26%"}, "refractive index": {"bar": "missed, with an error in a change of 4.1% among films, against a bar of 3.5% and 19% for predicting no change", "least_change_taken_as_resolved": "7%"}, "dielectric constant κ": {"bar": "missed, with an error in a change of 37% (45% among films), against a bar of 15% and 90% for predicting no change", "least_change_taken_as_resolved": "57%"}, "mean bond length": {"bar": "missed, with an error in a change of 2.7% among films, against a bar of 2% and 22% for predicting no change", "least_change_taken_as_resolved": "4%"}, "mean coordination number": {"bar": "missed, with an error in a change of 13% (15% among films), against a bar of 10% and 69% for predicting no change", "least_change_taken_as_resolved": "17%"}}}, "atoms_in_the_cell": {"In": 34, "O": 63, "Si": 6}, "density_g_per_cm3": 6.158, "youngs_modulus_gpa": 115.013, "mean_coordination": 5.4, "mean_bond_length_angstrom": 2.091, "formation_energy_ev_per_atom": -1.992, "static_dielectric_constant": 12.762, "refractive_index": 2.047, "bulk_modulus_gpa": 112.322, "shear_modulus_gpa": 43.26, "electronic_dielectric_constant": 4.0, "hse06_gap_between_levels_at_gamma_ev": 2.587, "failures": [], "structure_from_the_learned_potential": {"cubic_cell_side_angstrom": 11.139, "positions_angstrom": {"In": [[1.349, 9.716, 10.834], [7.85, 2.462, 3.723], [5.509, 6.823, 3.425], [0.723, 0.093, 8.032], [7.16, 6.268, 9.108], [10.633, 1.632, 0.21], [3.855, 10.63, 7.686], [6.593, 10.443, 4.035], [9.808, 5.739, 7.522], [9.066, 10.069, 10.037], [10.252, 7.138, 0.236], [0.669, 10.022, 4.934], [3.888, 0.977, 10.764], [3.117, 1.077, 4.856], [3.687, 8.87, 4.945], [2.12, 2.877, 8.139], [8.328, 2.538, 9.154], [3.895, 5.792, 6.795], [4.291, 9.809, 1.791], [10.244, 5.101, 2.87], [7.406, 7.844, 1.147], [5.391, 3.677, 8.877], [8.9, 0.009, 6.439], [11.044, 1.795, 3.231], [1.157, 7.653, 8.747], [2.22, 3.973, 0.924], [7.315, 5.003, 6.095], [3.897, 6.808, 10.263], [5.583, 4.318, 0.833], [7.03, 1.357, 0.933], [8.856, 7.731, 4.188], [6.97, 8.75, 7.106], [10.485, 2.81, 6.248], [2.066, 6.997, 1.8]], "O": [[6.989, 0.621, 5.709], [1.881, 5.47, 5.53], [2.581, 10.42, 5.982], [3.455, 5.645, 0.814], [10.737, 10.172, 6.647], [2.014, 7.666, 10.805], [9.087, 6.83, 2.281], [5.844, 5.376, 7.458], [0.614, 8.864, 1.601], [4.442, 10.643, 3.825], [7.957, 9.312, 5.278], [0.007, 0.112, 10.011], [2.186, 5.008, 2.966], [3.726, 3.927, 7.699], [6.614, 2.897, 10.434], [9.314, 4.515, 5.836], [8.306, 6.876, 10.693], [0.156, 4.039, 7.902], [10.182, 9.416, 3.643], [8.151, 10.135, 8.148], [10.71, 8.612, 9.899], [9.568, 1.584, 7.749], [5.043, 10.595, 9.395], [2.723, 10.794, 0.73], [3.021, 6.803, 8.344], [7.278, 6.368, 4.533], [9.59, 1.479, 4.851], [4.561, 1.316, 6.374], [7.143, 9.525, 10.821], [1.537, 3.873, 10.008], [6.518, 3.113, 5.301], [1.618, 8.096, 4.933], [10.709, 6.513, 4.458], [3.078, 3.153, 4.693], [0.247, 7.014, 6.933], [9.481, 3.218, 2.62], [5.934, 8.098, 8.914], [4.794, 8.54, 0.027], [1.997, 9.641, 8.67], [5.109, 9.402, 6.448], [3.962, 3.008, 0.136], [9.264, 9.202, 1.04], [6.533, 2.247, 7.809], [6.56, 3.038, 2.129], [1.158, 1.706, 6.73], [2.848, 1.081, 8.913], [8.141, 6.997, 7.297], [10.871, 5.916, 9.527], [0.88, 2.522, 1.459], [1.385, 0.491, 3.873], [5.487, 5.413, 10.103], [8.256, 4.551, 8.433], [6.358, 8.74, 2.773], [10.572, 0.195, 1.827], [0.35, 5.797, 1.279], [10.087, 3.387, 10.276], [6.159, 6.149, 1.651], [5.34, 0.243, 0.907], [7.646, 0.586, 2.825], [0.448, 3.607, 4.386], [8.652, 0.999, 10.744], [4.384, 6.876, 5.135], [3.558, 8.096, 2.807]], "Si": [[0.051, 4.311, 9.539], [1.967, 4.232, 4.355], [5.749, 9.284, 10.05], [0.838, 6.773, 5.433], [6.097, 1.845, 6.304], [10.424, 9.732, 2.056]]}}, "structure_relaxed_by_dft": {"cubic_cell_side_angstrom": 11.106, "positions_angstrom": {"In": [[1.348, 9.676, 10.819], [7.823, 2.464, 3.75], [5.462, 6.832, 3.41], [0.762, 0.06, 7.997], [7.159, 6.21, 9.067], [10.607, 1.634, 0.191], [3.848, 10.581, 7.661], [6.561, 10.441, 4.055], [9.793, 5.716, 7.41], [9.054, 10.05, 10.015], [10.222, 7.082, 0.232], [0.653, 9.998, 4.905], [3.862, 0.959, 10.702], [3.085, 1.093, 4.86], [3.668, 8.852, 4.923], [2.104, 2.859, 8.07], [8.291, 2.544, 9.125], [3.899, 5.752, 6.787], [4.307, 9.817, 1.805], [10.212, 5.055, 2.871], [7.392, 7.851, 1.144], [5.267, 3.619, 8.995], [8.87, 11.103, 6.433], [11.01, 1.781, 3.196], [1.164, 7.597, 8.743], [2.223, 3.969, 0.866], [7.255, 4.987, 6.075], [3.919, 6.802, 10.258], [5.598, 4.341, 0.87], [7.022, 1.391, 0.949], [8.813, 7.698, 4.183], [6.947, 8.705, 7.084], [10.439, 2.784, 6.207], [2.065, 6.967, 1.822]], "O": [[6.955, 0.636, 5.739], [1.871, 5.449, 5.521], [2.55, 10.386, 5.974], [3.492, 5.602, 0.84], [10.703, 10.123, 6.632], [2.023, 7.621, 10.807], [9.06, 6.783, 2.277], [5.827, 5.351, 7.479], [0.626, 8.818, 1.625], [4.417, 10.651, 3.831], [7.933, 9.297, 5.269], [0.028, 0.114, 9.971], [2.186, 5.016, 2.956], [3.726, 3.88, 7.653], [6.675, 2.948, 10.48], [9.249, 4.466, 5.725], [8.278, 6.868, 10.647], [0.152, 4.036, 7.836], [10.138, 9.379, 3.64], [8.122, 10.088, 8.136], [10.694, 8.585, 9.888], [9.523, 1.588, 7.716], [5.044, 10.589, 9.364], [2.721, 10.758, 0.731], [3.015, 6.729, 8.351], [7.214, 6.367, 4.526], [9.559, 1.445, 4.82], [4.516, 1.301, 6.395], [7.128, 9.533, 10.81], [1.532, 3.861, 9.94], [6.469, 3.103, 5.327], [1.615, 8.073, 4.873], [10.667, 6.48, 4.455], [3.096, 3.163, 4.68], [0.261, 7.015, 6.906], [9.437, 3.175, 2.561], [5.925, 8.075, 8.902], [4.781, 8.549, 0.042], [2.027, 9.571, 8.656], [5.094, 9.366, 6.422], [3.991, 3.034, 11.016], [9.244, 9.16, 1.038], [6.458, 2.25, 7.863], [6.462, 3.04, 2.207], [1.149, 1.685, 6.661], [2.793, 1.053, 8.863], [8.126, 6.971, 7.238], [10.841, 5.912, 9.474], [0.924, 2.501, 1.428], [1.387, 0.488, 3.836], [5.496, 5.413, 10.104], [8.288, 4.535, 8.359], [6.324, 8.752, 2.77], [10.551, 0.186, 1.803], [0.357, 5.737, 1.268], [10.06, 3.382, 10.229], [6.145, 6.185, 1.641], [5.309, 0.308, 0.919], [7.619, 0.597, 2.829], [0.448, 3.593, 4.346], [8.635, 0.996, 10.716], [4.348, 6.849, 5.13], [3.564, 8.084, 2.8]], "Si": [[0.044, 4.308, 9.478], [1.967, 4.23, 4.337], [5.745, 9.274, 10.023], [0.844, 6.761, 5.406], [6.048, 1.85, 6.345], [10.4, 9.691, 2.056]]}}, "run_times": ["melt and quench on the learned potential PET-MAD-S 1.6, 6 runs (103 atoms): 5,800 to 7,606 s each on 4 vCPUs (Intel Xeon).", "r²SCAN response to a field in our DFT code, 4 runs (103 atoms): 27 to 33 s each on one H100."]}